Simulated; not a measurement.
{"formula": "Al4CO4", "space_group": "Cmc2_1", "property": "lattice thermal conductivity", "of": {"temperature_K": 600}, "method": {"name": "the phonons' Boltzmann equation with three-phonon, four-phonon and isotope scattering, and wave-like tunnelling between branches, on forces from r²SCAN", "program": "The DFT code, phono3py 4.13 and FourPhonon 1.3, with our own scripts for the force constants", "known_error": "In our test of r²SCAN near 300 K on 44 crystals that are bonded in three dimensions, it lay typically 13% above single crystals' measured values and 50% above polycrystals', and one in ten was off by a factor of 2."}, "notes": ["The crystal is taken as perfectly ordered, and any mixing of its elements on one kind of site, as in a solid solution, would usually lower the conductivity, and greatly if their masses differ widely.", "The conductivity is a mean over directions, for the perfect lattice as it is at 0 K, whether or not that survives to this temperature.", "The force constants were fitted to the forces in 78 randomly displaced supercells, with Born charges found by perturbation theory with r²SCAN.", "The strongest bonds set the cubic forces' share, which says little of a loosely held atom.", "The carriers' medians are weighted by the heat that each mode carries, and that of the free path needn't be the product of the other two. These medians follow whichever modes still carry the heat, so more scattering can raise them.", "Branches are counted from the lowest at each wavevector.", "The phonons' mesh has 350 wavevectors, and a listed mode's share of the heat is that of all its equivalent wavevectors together. The modes nearest Γ also stand for the longer waves that the mesh misses, so their shares, and those of the lowest frequencies, depend on the mesh.", "Tunnelling between branches is in the conductivity, and is left out of the shares of the heat and of the medians. Tunnelling isn't calculated again for any figure in grains, with one isotope or without four-phonon scattering.", "The grains' walls are taken to scatter every phonon.", "Wavevectors q are in the reciprocal axes of the conventional cell.", "The remaining notes are on the crystal's structure and ground state.", "The gap in r²SCAN is typically 20 to 30% too narrow, by our tests."], "values": {"conductivity_W_per_m_K": 19, "conductivity_by_axis_W_per_m_K": {"a": 24, "b": 15, "c": 19}, "isotopically_pure_conductivity_W_per_m_K": 19, "conductivity_in_100_nm_grains_W_per_m_K": 11, "lattice_thermal_diffusivity_mm2_per_s": 6.7, "isochoric_heat_capacity_MJ_per_m3_K": 2.92, "heat_carriers": {"median_free_path_nm": 76, "median_speed_km_per_s": 4.6, "median_lifetime_ps": 15, "percent_of_heat_capacity_that_carries_half_the_heat": 0.8}, "frequency_below_which_heat_is_carried_cm-1": {"50%": 105, "90%": 264}, "percent_of_heat_by_frequency_cm-1": {"0 to 50": 12, "50 to 100": 36, "100 to 150": 27, "150 to 200": 10, "200 to 250": 4, "250 to 300": 4, "300 to 350": 2, "over 350": 5}, "percent_of_heat_by_branch": {"1": 26, "2": 25, "3": 22, "4": 6, "5": 4, "6": 1, "7 to 54": 15}, "modes_that_carry_the_most_heat": [{"branch": 3, "at": "q = (1/7, 0, 0)", "equivalent_wavevectors": 2, "frequency_cm-1": 86, "speed_km_per_s": 10, "lifetime_ps": 28, "percent_of_heat": 3.3}, {"branch": 3, "at": "q = (1/7, 0, 1/5)", "equivalent_wavevectors": 4, "frequency_cm-1": 108, "speed_km_per_s": 9.5, "lifetime_ps": 17, "percent_of_heat": 2.8}, {"branch": 3, "at": "q = (0, 0, 1/5)", "equivalent_wavevectors": 2, "frequency_cm-1": 64, "speed_km_per_s": 8.5, "lifetime_ps": 39, "percent_of_heat": 2.6}, {"branch": 3, "at": "q = (1/7, 1/5, 0)", "equivalent_wavevectors": 4, "frequency_cm-1": 105, "speed_km_per_s": 9.0, "lifetime_ps": 18, "percent_of_heat": 2.6}, {"branch": 3, "at": "q = (0, 1/5, 0)", "equivalent_wavevectors": 2, "frequency_cm-1": 63, "speed_km_per_s": 7.9, "lifetime_ps": 38, "percent_of_heat": 2.4}, {"branch": 1, "at": "q = (0, 0, 1/5)", "equivalent_wavevectors": 2, "frequency_cm-1": 39, "speed_km_per_s": 5.3, "lifetime_ps": 88, "percent_of_heat": 2.4}, {"branch": 3, "at": "q = (1/7, 1/5, 1/5)", "equivalent_wavevectors": 8, "frequency_cm-1": 122, "speed_km_per_s": 8.0, "lifetime_ps": 12, "percent_of_heat": 2.3}, {"branch": 1, "at": "q = (1/7, 1/5, 1/5)", "equivalent_wavevectors": 8, "frequency_cm-1": 63, "speed_km_per_s": 4.5, "lifetime_ps": 35, "percent_of_heat": 2.2}], "heat_capacity_weighted_anharmonic_linewidth_percent_of_frequency": 0.99, "cubic_forces_at_classical_thermal_displacements_percent_of_harmonic": 19, "four_phonon_percent_of_heat_carrying_phonons_scattering": 7, "tunnelling_percent_of_conductivity": 3}, "structure": {"cell": {"a": 5.737, "b": 8.538, "c": 9.095}, "sites": [["Al", "4a", 0, 0.0619, 0], ["Al", "4a", 0, 0.3986, 0.0804], ["Al", "8b", 0.2288, 0.3359, 0.7904], ["C", "4a", 0, 0.1952, 0.1747], ["O", "4a", 0, 0.1952, 0.8448], ["O", "4a", 0, 0.4419, 0.7008], ["O", "8b", 0.2449, 0.0652, 0.4661]], "relaxed_in": "r²SCAN", "starting_structure": "a measured one from the Crystallography Open Database"}, "ground_state": {"method": "r²SCAN", "program": "dft", "energy_above_hull_meV_per_atom": 0, "magnetic_order": "none"}, "notes_on_the_results": {"notes": ["The conductivity would be 8% higher without four-phonon scattering, and 1% lower in the relaxation-time approximation.", "Our own correction for the longest sound waves, which phono3py's mesh samples poorly, gives 15% of the conductivity.", "A separate calculation of its harmonic spectrum, by frozen waves, found no imaginary mode at its own wavevectors."]}, "run_times": {"this_property": ["Drawing of randomly displaced supercells: 2 s on 4 vCPUs (Intel Xeon).", "r²SCAN single point, 72 runs: from 5 s (54 atoms, 2×2×2 k-mesh) to 18 s (72 atoms, 6 k-points) on 16 vCPUs, summing to 11 min.", "r²SCAN single point, 10 runs (54 atoms, 6 k-points): 25 to 45 s each on 4 vCPUs, summing to 4.8 min.", "r²SCAN DFPT permittivity and Born charges with their ground state (18 atoms, 48 k-points, 192-point k-mesh for the field's response in a reduced basis): 41 s on 16 vCPUs (AMD EPYC).", "phono3py and FourPhonon, phonon Boltzmann transport with three-phonon scattering and randomly sampled four-phonon processes, after a fit of force constants to given forces (18 atoms, 350 three-phonon q-points): 5.7 min on 16 vCPUs (AMD EPYC).", "Together these used 5.0 vCPU-hours."]}}